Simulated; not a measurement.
{"formula": "CaAg3", "space_group": "P6_3/mmc", "property": "electric field gradients and quadrupole couplings", "method": {"name": "r²SCAN", "program": "dft", "known_error": "In our tests on 74 crystals, 83 quadrupole couplings of various elements lay typically 10% from the measured ones, and within 25% four times in five, though small ones can be far off."}, "notes": ["The gradients are for atoms at rest. Vzz is the tensor's principal value of largest size. A coupling is the size of eQVzz/h, for the isotope's tabulated quadrupole moment Q (Stone, IAEA, INDC(NDS)-0833, 2021)."], "caution": "Some of these results are doubtful; see the notes after them.", "structure": {"cell": {"a": 6.277, "c": 4.877}, "sites": [["Ca", "2c", "1/3", "2/3", 0.25], ["Ag", "6h", 0.8459, 0.6918, 0.25]], "relaxed_in": "r²SCAN", "starting_structure": "a calculated one from the Alexandria database"}, "values": {"sites": {"Ca": {"Vzz_1e21_V_per_m2": -0.28, "asymmetry": 0.0, "Vzz_axis": "along c", "isotope": "43Ca", "quadrupole_coupling_size_MHz": 0.273, "highest_NQR_line_MHz": 0.058}, "Ag": {"Vzz_1e21_V_per_m2": 3.08, "asymmetry": 0.4}}}, "ground_state": {"method": "r²SCAN", "program": "dft", "energy_above_hull_meV_per_atom": 60, "magnetic_order": "none"}, "notes_on_the_results": {"notes": ["At Ca, a coarser mesh of k-points changes the gradient by 8%.", "At Ag, a coarser mesh of k-points may change the gradient by up to a quarter, or by 0.04 × 10²¹ V/m² where it is small.", "The remaining notes are on the crystal's structure and ground state.", "Another structure of this formula, one from Alexandria in space group R-3m, lies 44 meV per atom below the crystal."]}, "run_times": {"this_property": ["r²SCAN single point with electric field gradients (8 atoms, 2,873 k-points): 16 s on 16 vCPUs (Intel Xeon).", "r²SCAN single point with electric field gradients (8 atoms, 1,300 k-points): 34 s on 4 vCPUs (Intel Xeon).", "Together these used 6.5 vCPU-minutes."]}}